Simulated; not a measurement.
{"formula": "KIr2As2", "space_group": "I4/mmm", "property": "plasma frequency and Fermi velocity", "method": {"name": "r²SCAN", "program": "The DFT code and BoltzTraP2 26.3.1", "known_error": "In our tests on 28 metals, its plasma frequencies missed the measured ones by 13% in the median and were mostly too high, most of all in the magnets Fe and FeSn, at 1.7 and 2.6 times the measured."}, "notes": ["BoltzTraP2 interpolated the bands from 180 irreducible k-points. The sums over the Fermi surface are at 300 K, without spin–orbit coupling. The plasma frequency is Drude's, unscreened. All electrons are taken to have one mean free path λ, which isn't calculated. Correlations that make electrons heavier are left out."], "values": {"plasma_frequency_eV": 3.43, "rms_fermi_velocity_1e5_m_per_s": 6.21, "resistivity_times_mean_free_path_1e-16_ohm_m2": 26.3, "lowest_plasma_frequency_eV": 1.68, "highest_plasma_frequency_eV": 4.02, "resistivity_times_mean_free_path_along_best_axis_1e-16_ohm_m2": 19.1, "resistivity_times_mean_free_path_along_worst_axis_1e-16_ohm_m2": 111}, "structure": {"cell": {"a": 4.023, "c": 13.381}, "sites": [["K", "2a", 0, 0, 0], ["Ir", "4d", 0, 0.5, 0.25], ["As", "4e", 0, 0, 0.3536]], "relaxed_in": "r²SCAN", "starting_structure": "a calculated one from the Materials Project"}, "ground_state": {"method": "r²SCAN", "program": "dft", "energy_above_hull_meV_per_atom": 0, "magnetic_order": "none"}, "notes_on_the_results": {"notes": ["The plasma frequency is 4.02 eV in the ab plane and 1.68 along c, with a root mean square of 3.43. On their own k-mesh, these sums have 0.25 states per eV and atom at the Fermi level.", "The resistivity times λ is 19.1 × 10⁻¹⁶ Ω m² in the ab plane and 111 along c, with a harmonic mean of 26.3."]}, "run_times": {"this_property": ["r²SCAN single point with band energies, 3 runs (5 atoms, 400 k-points): from 16 s (bands at 180 k-points) to 20 s (bands at 320 k-points) on 4 vCPUs (Intel Xeon), summing to 53 s.", "BoltzTraP2, band interpolation and Boltzmann transport, 2 runs (5 atoms, 2 bands): 4 s (180 irreducible k-points) and 6 s (87 irreducible k-points) on 4 vCPUs (Intel Xeon).", "Together these used 4.2 vCPU-minutes."]}}